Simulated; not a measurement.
{"material": "amorphous Co₆₀B₂₈C₆W₆", "nominal_atomic_percent": {"B": 28.0, "C": 6.0, "Co": 60.0, "W": 6.0}, "how_its_cells_were_made": "The learned potential PET-OMat-S 1.0 cooled 4 melts of about 100 atoms (starting temperature 2500 to 2600 K) at 68 to 71 K/ps, with its pressure corrected to DFT's, to 45% of their starting temperature, and then to 300 K in a few ps. VASP, in r²SCAN at one k-point, with collinear spin from a ferromagnetic start, then relaxed each glass's atoms and volume at 0 K. So fast a quench leaves more disorder than a real glass has, and the composition may really crystallise or unmix.", "cell": "Number 3 of 4. One cell's values scatter about the glass's.", "atoms_in_the_cell": {"B": 28, "C": 6, "Co": 60, "W": 6}, "structure": {"method": "A learned potential's quench, relaxed in r²SCAN by VASP.", "cubic_cell_side_angstrom": 9.734, "positions_angstrom": {"B": [[2.9, 6.9, 9.49], [4.39, 5.99, 0.07], [1.87, 8.54, 6.72], [8.88, 2.78, 0.3], [7.64, 2.67, 3.13], [7.7, 5.46, 0.0], [4.11, 1.15, 7.48], [9.52, 3.7, 4.74], [4.56, 1.15, 9.28], [1.43, 4.76, 2.03], [4.92, 6.3, 6.44], [7.05, 9.01, 9.65], [4.41, 9.23, 6.8], [4.53, 4.67, 3.7], [9.42, 7.9, 4.3], [4.42, 9.23, 4.99], [9.09, 0.43, 7.16], [9.73, 9.01, 1.09], [6.5, 1.87, 1.91], [1.13, 6.5, 9.48], [3.75, 3.38, 4.53], [1.3, 0.02, 9.63], [1.58, 0.73, 4.21], [1.73, 2.61, 6.83], [9.13, 1.98, 8.39], [6.13, 7.01, 2.5], [6.84, 6.17, 5.41], [2.49, 4.14, 7.54]], "C": [[2.74, 6.54, 4.32], [8.45, 9.26, 3.86], [6.38, 8.0, 8.57], [3.96, 9.4, 2.16], [6.97, 3.3, 6.96], [2.7, 2.56, 1.0]], "Co": [[0.95, 1.98, 0.28], [5.58, 0.2, 1.12], [2.99, 6.13, 2.43], [7.75, 9.73, 5.61], [2.82, 0.48, 5.92], [7.99, 8.54, 7.72], [9.51, 2.39, 6.34], [1.5, 4.96, 3.96], [9.43, 3.76, 2.73], [6.29, 6.99, 0.45], [3.14, 3.63, 2.58], [4.58, 7.41, 8.23], [0.86, 4.65, 6.23], [3.48, 7.67, 5.91], [8.89, 7.31, 0.16], [5.33, 8.7, 3.29], [7.39, 3.72, 1.37], [5.4, 1.12, 5.75], [5.73, 0.04, 8.18], [5.21, 5.25, 1.93], [0.63, 8.23, 8.22], [3.62, 2.86, 6.43], [9.7, 4.87, 0.52], [3.01, 9.23, 8.39], [1.2, 6.93, 5.48], [1.78, 2.7, 4.77], [8.17, 4.58, 6.16], [1.78, 8.13, 0.89], [6.85, 0.7, 3.51], [0.68, 3.56, 8.33], [0.35, 9.33, 2.96], [5.79, 4.51, 9.55], [2.96, 2.33, 8.72], [6.97, 4.83, 3.74], [5.57, 2.91, 3.39], [7.44, 1.53, 7.37], [3.25, 5.24, 5.6], [7.78, 8.77, 1.81], [2.18, 6.33, 7.61], [4.77, 2.63, 0.97], [3.05, 0.69, 0.9], [9.05, 5.73, 4.28], [5.02, 6.49, 4.27], [7.34, 2.5, 5.13], [7.39, 7.59, 3.98], [4.27, 4.97, 7.85], [1.14, 0.88, 7.77], [8.56, 7.13, 6.09], [9.4, 5.8, 8.0], [0.46, 9.35, 5.6], [9.3, 1.59, 4.09], [8.67, 1.44, 1.8], [6.96, 1.71, 9.69], [7.93, 3.77, 8.55], [7.89, 6.03, 1.96], [5.98, 8.13, 6.04], [1.4, 1.88, 2.53], [8.91, 0.23, 9.36], [5.43, 2.72, 8.08], [4.17, 7.8, 1.18]], "W": [[3.8, 1.2, 3.54], [2.58, 4.57, 0.15], [5.58, 4.22, 5.76], [2.61, 8.48, 3.56], [6.79, 6.11, 7.74], [0.44, 6.76, 2.37]]}}, "density": {"method": "The volume that VASP's r²SCAN gave after the learned potential's quench.", "known_error": "Against 31 measured amorphous metals it was 3% high on average, and its root-mean-square error in a change was 9%.", "g_per_cm3": 9.03}}